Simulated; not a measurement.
{"formula": "BaCaGaGe", "space_group": "Amm2", "property": "plasma frequency and Fermi velocity", "method": {"name": "r²SCAN", "program": "The DFT code and BoltzTraP2 26.3.1", "known_error": "In our tests on 28 metals, its plasma frequencies missed the measured ones by 13% in the median and were mostly too high, most of all in the magnets Fe and FeSn, at 1.7 and 2.6 times the measured."}, "notes": ["BoltzTraP2 interpolated the bands from 696 irreducible k-points. The sums over the Fermi surface are at 300 K, without spin–orbit coupling. The plasma frequency is Drude's, unscreened. All electrons are taken to have one mean free path λ, which isn't calculated. Correlations that make electrons heavier are left out."], "values": {"plasma_frequency_eV": 2.16, "rms_fermi_velocity_1e5_m_per_s": 4.04, "resistivity_times_mean_free_path_1e-16_ohm_m2": 43.7, "lowest_plasma_frequency_eV": 0.72, "highest_plasma_frequency_eV": 3.27, "resistivity_times_mean_free_path_along_best_axis_1e-16_ohm_m2": 19.3, "resistivity_times_mean_free_path_along_worst_axis_1e-16_ohm_m2": 292}, "structure": {"cell": {"a": 4.237, "b": 4.63, "c": 12.565}, "sites": [["Ba", "2a", 0, 0, 0], ["Ca", "2b", 0.5, 0, 0.2677], ["Ga", "2a", 0, 0, 0.7182], ["Ge", "2b", 0.5, 0, 0.5971]], "relaxed_in": "r²SCAN", "starting_structure": "a calculated one from the Alexandria database"}, "ground_state": {"method": "r²SCAN", "program": "dft", "energy_above_hull_meV_per_atom": 63, "magnetic_order": "none"}, "notes_on_the_results": {"notes": ["The plasma frequency is 3.27 eV along b, 1.67 along a and 0.72 along c, with a root mean square of 2.16. On their own k-mesh, these sums have 0.34 states per eV and atom at the Fermi level.", "The resistivity times λ is 19.3 × 10⁻¹⁶ Ω m² along b, 74.2 along a and 292 along c, with a harmonic mean of 43.7."]}, "run_times": {"this_property": ["r²SCAN single point with band energies, 4 runs (4 atoms, 400 k-points): from 18 s (bands at 112 k-points) to 30 s (bands at 320 k-points) on 4 vCPUs (AMD EPYC), summing to 93 s.", "r²SCAN single point with band energies (4 atoms, 400 k-points, bands at 696 k-points): 11 s on 16 vCPUs (AMD EPYC).", "BoltzTraP2, band interpolation and Boltzmann transport, 3 runs (4 atoms, 3 bands): from 4 s (112 irreducible k-points) to 7 s (696 irreducible k-points) on 4 vCPUs (AMD EPYC), summing to 15 s.", "Together these used 10 vCPU-minutes."]}}